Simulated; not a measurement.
{"formula": "BaSrTiS4", "space_group": "P2_1/m", "property": "Seebeck coefficient against doping and temperature", "of": {"carriers": "holes"}, "method": {"name": "Boltzmann equation at a constant relaxation time, on HSE06's bands with spin–orbit coupling, as our own script fitted them to its levels and r²SCAN's", "program": "The DFT code and BoltzTraP2 26.3.1", "known_error": "In our only tests with gaps over 1 eV in r²SCAN, on three oxides and TiCoSb, whose gaps reach 2.2 eV, it fell short of all 14 measured coefficients, typically by a third."}, "notes": ["BoltzTraP2 interpolated the bands from 389 k-points that symmetry leaves distinct, and misses further points near the edges by about 1 meV.", "Each mass is that of one parabolic band with as many holes and the same conductivity or Seebeck coefficient.", "While one sign of carrier conducts, the coefficient depends on how the relaxation time changes with energy, and not on its length. The second set of values has scattering in proportion to the density of states, which in doped crystals missed measurements by more, nearly always falling short, and sometimes had the wrong sign.", "The highest power factor is sought among the dopings of 10¹⁷ to 10²¹ per cm³ that give the coefficient the carriers' own sign, and leave the Fermi level within 0.5 eV of the gap.", "Doping only moves the Fermi level in the static crystal's bands, which is crude at 10²¹ per cm³. Phonon drag and polarons are left out, and whether the crystal can be so doped or so heated isn't calculated.", "The remaining notes are on the crystal's structure and ground state.", "The gap in r²SCAN+rVV10 is typically 20 to 30% too narrow, by our tests."], "caution": "Some of these results are doubtful; see the notes after them.", "values": {"net_doping_per_cm3": [1e+18, 1e+19, 1e+20, 1e+21], "seebeck_coefficient_microvolt_per_K": {"300 K": [640, 441, 243, 67], "600 K": [700, 501, 303, 110], "900 K": [733, 535, 336, 140]}, "seebeck_coefficient_with_scattering_by_density_of_states_microvolt_per_K": {"300 K": [631, 433, 236, 52], "600 K": [685, 486, 288, 90], "900 K": [712, 513, 314, 112]}, "seebeck_coefficient_by_axis_microvolt_per_K": {"best conducting": {"300 K": [641, 443, 244, 67], "600 K": [701, 502, 304, 111], "900 K": [733, 535, 336, 139]}, "second": {"300 K": [617, 419, 221, 72], "600 K": [682, 484, 288, 117], "900 K": [737, 539, 342, 155]}, "third": {"300 K": [664, 465, 266, 44], "600 K": [709, 510, 308, 82], "900 K": [728, 529, 329, 134]}}, "conductivity_over_relaxation_time_1e18_per_ohm_m_s": {"300 K": [0.022, 0.22, 2.2, 20], "600 K": [0.02, 0.2, 2.0, 18], "900 K": [0.018, 0.18, 1.8, 16]}, "conductivity_over_relaxation_time_by_axis_1e18_per_ohm_m_s": {"best conducting": {"300 K": [0.057, 0.57, 5.7, 52], "600 K": [0.053, 0.53, 5.3, 49], "900 K": [0.047, 0.47, 4.7, 42]}, "second": {"300 K": [0.0063, 0.063, 0.6, 4.6], "600 K": [0.0048, 0.048, 0.47, 4.3], "900 K": [0.0041, 0.041, 0.41, 3.8]}, "third": {"300 K": [0.0028, 0.028, 0.28, 2.8], "600 K": [0.003, 0.03, 0.3, 2.4], "900 K": [0.0026, 0.026, 0.26, 2.1]}}, "fermi_level_below_the_valence_band_top_eV": {"300 K": [-0.14, -0.08, -0.01, 0.11], "600 K": [-0.32, -0.2, -0.07, 0.09], "900 K": [-0.51, -0.34, -0.15, 0.07]}, "conductivity_mass_in_electron_masses": {"300 K": [1.3, 1.3, 1.3, 1.4], "600 K": [1.4, 1.4, 1.4, 1.5], "900 K": [1.6, 1.6, 1.6, 1.8]}, "seebeck_mass_in_electron_masses": {"300 K": [3.1, 3.1, 3.0, 2.3], "600 K": [2.5, 2.5, 2.4, 2.0], "900 K": [2.1, 2.1, 2.1, 1.8]}, "highest_power_factor_over_relaxation_time_1e10_W_per_m_K2_s": {"300 K": 15, "600 K": 27, "900 K": 34}, "doping_at_that_power_factor_per_cm3": {"300 K": 2e+20, "600 K": 4e+20, "900 K": 6e+20}, "seebeck_coefficient_at_that_power_factor_microvolt_per_K": {"300 K": 172, "600 K": 176, "900 K": 182}, "gap_of_these_bands_eV": 3.12}, "structure": {"cell": {"a": 6.799, "b": 6.709, "c": 8.652, "beta": 108.51}, "sites": [["Ba", "2e", 0.2219, 0.25, 0.4296], ["Sr", "2e", 0.2805, 0.25, 0.9515], ["Ti", "2e", 0.7203, 0.25, 0.8062], ["S", "2e", 0.902, 0.25, 0.0715], ["S", "2e", 0.9188, 0.25, 0.6399], ["S", "4f", 0.503, 0.0059, 0.2508]], "relaxed_in": "r²SCAN+rVV10", "starting_structure": "a calculated one from the Alexandria database"}, "ground_state": {"method": "r²SCAN+rVV10", "program": "dft", "energy_above_hull_meV_per_atom": 20, "magnetic_order": "none"}, "notes_on_the_results": {"notes": ["The bands are r²SCAN's, corrected by a fit to HSE06's own levels at 48 k-points. Near the edges the fit misses a point that is left out of it by about 11 meV, on average.", "The bands have a gap of 3.12 eV, against a gap of 2.52 eV in r²SCAN with spin–orbit coupling.", "Within 0.3 eV of their top, the valence bands have maxima at Γ (one valley) and at the zone-boundary point k = (0.5, 0, 0) (one valley, 0.08 eV lower). Here k is in the reciprocal axes of the conventional cell. Near the conduction band's bottom the fit misses one of HSE06's own levels by 31 meV. Valleys with a barrier of under 15 meV between them count as one.", "The values without an axis are for grains of all orientations side by side. In so low a symmetry the axes are the conductivity's principal ones, which are found anew at each doping and temperature. It can conduct under 5% as well along the third as it does at best, so the coefficient there is of little use."]}, "run_times": {"this_property": ["r²SCAN single point, 2 runs (14 atoms): 10 s (24 k-points) and 26 s (96 k-points) on 4 vCPUs (AMD EPYC).", "r²SCAN single point with band energies (14 atoms, 24 k-points, bands at 85 k-points): 18 s on 16 vCPUs (AMD EPYC).", "r²SCAN single point with band energies, 2 runs (14 atoms, 24 k-points): 13 s (bands at 10 k-points) and 18 s (bands at 28 k-points) on 4 vCPUs (AMD EPYC).", "r²SCAN+SOC single point with band energies, 8 runs (14 atoms, 24 k-points): from 12 s (bands at 6 k-points) to 53 s (bands at 82 k-points) on 16 vCPUs, summing to 4.5 min.", "Gaussian-process model of a hybrid's correction to the bands, 4 runs: 3 to 5 s each on 4 vCPUs (AMD EPYC), summing to 16 s.", "HSE06+SOC single point with band energies, 3 runs (14 atoms, 12 k-points, light settings): from 83 s (bands at 12 k-points) to 1.9 min (bands at 18 k-points) on 16 vCPUs (AMD EPYC), summing to 4.9 min.", "BoltzTraP2, band interpolation and Boltzmann transport (14 atoms, 17 bands, 389 irreducible k-points): 6 s on 4 vCPUs (AMD EPYC).", "BoltzTraP2, band interpolation and search for valleys (14 atoms, 17 bands, 389 irreducible k-points): 3 s on 4 vCPUs (AMD EPYC).", "Together these used 2.7 vCPU-hours."]}}